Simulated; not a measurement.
{"material": "amorphous SiO₂/largely crystalline HfO₂ with an oxide layer of 75% Ba and 25% Lu", "family": "dipole layers between amorphous silica and largely crystalline hafnia", "design": {"dopant": "Ba", "codopant": "Lu", "share": 25}, "added_cations_1e14_per_cm2": {"Ba": 5.44, "Lu": 1.81}, "method": "Learned potentials made this structure. NEP89 quenched the two films, and PET-MAD relaxed them, and then, with every mass set to 25 u, melted the middle of the stack at 5000 K, held it at 3200 K for 4.5 ps, cooled it to 1400 K in 9 ps and then to 100 K, and relaxed it. r²SCAN at 500 eV (PAW, Γ point, dipole correction) then relaxed it for up to 12 steps, towards 0.12 eV/Å. Atoms tagged 0 stayed where the potentials put them, and those tagged 2 moved as one body. The undoped stacks' and crystalline oxides' values were calculated beforehand in the DFT code, with the same PAW files. A threshold shift is the vacuum step of a blank, which is the same stack with a layer of HfO₂, less this stack's.", "check_against_measurements": "This method missed its check: for six elements, differences between mean shifts were 0.32 V off, where 0.25 was allowed and predicting no change gives 0.44. That supports a large change's direction, and not its size. The other quantities are unchecked. No measured shift was compared for Ba. No measured shift was compared for Lu.", "limits": "There is no silicon channel, gate metal or fixed charge, and the layer was put at the interface by hand. The potentials have no explicit long-range electrostatics. PET-MAD's energies favour large dipoles more than r²SCAN's do, so it probably exaggerates differences between layers. The slab's free faces can set its gap. The melt's height is fixed by an assumed volume for each oxide, which the added thickness mostly repeats.", "note": "This is one small glass. Its step scatters from glass to glass by 0.6 to 1.2 V, depending on the layer, so only the mean of many is a prediction. A state's shares are as the DFT code divides it among the atoms, and another division would give other shares.", "zero_of_the_shifts": "The blank only adds HfO₂ to HfO₂, which should shift nothing, yet its vacuum step lies 0.26 ± 0.05 V from that of the stack with no layer, for an unknown cause. So the zero of these shifts is unsure by about that much, and those from the blank were mostly more negative than the measured ones.", "threshold_shift_of_all_cells_V": {"mean": -1.091, "standard_error": 0.083, "cells": 128, "mean_from_the_stack_with_no_layer": -0.827}, "r2SCAN": {"vacuum_step_hafnia_less_silica_eV": -0.282, "slab_gap_eV": 3.93, "highest_filled_state_shares": {"O": 0.8, "Si": 0.0, "Hf": 0.01, "Ba": 0.07, "Lu": 0.11}, "lowest_empty_state_shares": {"O": 0.58, "Si": 0.07, "Hf": 0.1, "Ba": 0.24, "Lu": 0.02}, "threshold_shift_V": -0.82, "largest_force_left_eV_per_angstrom": 0.376, "dopants": {"Ba": {"effective_coordination_number": 5.52, "oxygen_bond_angstrom": 2.687, "share_of_its_oxygens_on_Si": 0.62, "share_of_its_oxygens_on_Hf": 0.41}, "Lu": {"effective_coordination_number": 5.88, "oxygen_bond_angstrom": 2.205, "share_of_its_oxygens_on_Si": 0.25, "share_of_its_oxygens_on_Hf": 0.67}}, "Si_O_Si_bridges": 44, "oxygens_on_one_Si": 9, "O_O_bonds": 0}, "structure_from_the_learned_potentials": {"cell_angstrom": [10.5, 10.5, 29.0], "elements": "O Si O Si O O Si Si O Si O Si O O O O Si O O O O Si Si O O O Si O O O O O Si O O O O Si O O O O Si O O Si Si Si O O O Si O O Si O O O O O O Si Si O O O O O Si Si Si Si O O O O O Hf O Hf O Hf O O O O Hf O O O Hf O O O Hf Hf O O O O O Hf O O O Hf O O O O O Hf Hf Hf Hf Hf Hf O O Hf O O O O Hf Hf O Hf O O Hf O Hf O O O O Hf Hf Hf O O O O O O Ba Ba Ba Ba O Ba O O O O O Lu O Lu Ba", "tags": "11000111100000111010100001100110101010001001010000001100100111111111110012121112111122121221121111122122122212211212212221221212222211112212121111111111111111111", "positions_angstrom": [[3.244, 10.414, 12.894], [7.111, 9.772, 12.906], [5.775, 4.204, 5.324], [0.482, 7.724, 5.967], [7.397, 4.171, 7.334], [2.782, 3.617, 9.715], [4.315, 9.707, 11.943], [5.719, 7.276, 12.352], [7.656, 2.009, 11.546], [7.151, 4.893, 5.887], [1.87, 5.605, 8.202], [2.647, 4.184, 8.213], [4.549, 8.046, 6.225], [10.038, 4.964, 7.199], [7.006, 2.653, 9.414], [7.013, 5.039, 9.99], [6.449, 6.436, 9.552], [0.224, 9.252, 5.423], [7.638, 7.621, 9.437], [6.677, 8.81, 7.338], [4.436, 8.219, 12.731], [1.114, 0.074, 5.875], [10.056, 5.0, 5.567], [2.691, 8.866, 8.128], [0.391, 0.531, 7.244], [1.027, 4.625, 11.458], [2.388, 3.749, 11.274], [0.072, 7.45, 7.543], [1.223, 1.496, 5.094], [10.096, 5.883, 9.677], [2.966, 3.747, 16.505], [8.544, 4.627, 5.063], [2.491, 9.022, 9.774], [0.797, 4.043, 5.087], [2.151, 2.421, 12.085], [3.434, 2.932, 5.378], [7.093, 10.26, 9.707], [5.918, 7.465, 6.856], [4.088, 4.281, 7.477], [10.306, 6.548, 5.085], [5.56, 5.948, 13.272], [8.363, 1.619, 7.429], [0.286, 5.98, 8.223], [8.878, 4.05, 11.236], [2.669, 10.062, 5.929], [7.316, 3.551, 10.83], [9.507, 0.617, 8.051], [7.537, 9.067, 8.684], [5.611, 6.534, 8.148], [2.092, 7.518, 5.915], [8.942, 9.605, 8.156], [4.738, 3.371, 6.281], [8.394, 10.202, 11.934], [9.434, 0.971, 9.71], [7.131, 2.637, 7.818], [1.788, 3.089, 7.341], [9.882, 6.336, 12.286], [5.706, 2.26, 7.051], [6.842, 6.506, 5.919], [6.066, 3.77, 11.957], [3.958, 9.499, 10.392], [8.057, 0.762, 10.64], [4.928, 4.474, 12.815], [5.54, 6.978, 10.79], [3.556, 4.723, 11.952], [1.996, 7.649, 10.461], [7.061, 8.091, 12.769], [1.437, 10.138, 10.357], [4.454, 3.526, 15.816], [10.005, 5.185, 11.193], [1.808, 2.898, 5.703], [3.081, 8.616, 6.563], [0.616, 9.105, 13.481], [2.139, 9.039, 23.933], [5.571, 4.541, 16.442], [5.639, 9.037, 23.929], [5.66, 0.23, 20.303], [0.382, 6.883, 19.767], [9.016, 4.27, 16.08], [3.89, 2.639, 23.495], [2.112, 5.463, 20.256], [3.888, 1.445, 19.844], [7.285, 0.325, 18.226], [3.938, 5.307, 18.444], [3.892, 4.109, 22.104], [7.391, 4.108, 22.113], [5.843, 4.384, 18.51], [2.148, 6.596, 23.878], [2.144, 0.193, 20.212], [0.389, 4.112, 22.116], [7.389, 2.635, 23.5], [2.052, 9.512, 16.316], [9.142, 8.065, 19.974], [9.139, 6.595, 23.884], [3.903, 6.839, 19.796], [0.42, 1.667, 19.681], [5.789, 10.323, 12.105], [7.317, 8.307, 18.176], [9.167, 5.551, 20.227], [2.143, 3.788, 23.925], [7.393, 1.382, 21.914], [5.668, 9.402, 18.75], [3.898, 6.637, 21.919], [0.382, 1.386, 21.918], [7.385, 3.027, 18.198], [5.642, 5.226, 22.401], [0.387, 9.357, 22.119], [7.392, 6.635, 21.922], [7.406, 5.667, 18.218], [3.888, 9.357, 22.112], [9.137, 3.786, 23.933], [0.401, 9.896, 15.296], [2.104, 4.32, 18.45], [3.891, 7.888, 23.506], [2.11, 9.416, 18.439], [0.389, 7.89, 23.513], [9.139, 5.227, 22.409], [3.98, 0.245, 18.232], [5.641, 1.343, 23.865], [7.39, 7.887, 23.509], [3.888, 1.382, 21.913], [9.096, 0.24, 20.158], [7.392, 9.354, 22.115], [5.641, 6.593, 23.879], [9.156, 9.494, 18.433], [0.388, 2.639, 23.503], [0.514, 3.008, 18.022], [5.64, 10.471, 22.396], [0.391, 6.638, 21.927], [9.137, 9.038, 23.937], [2.138, 10.474, 22.402], [5.637, 3.785, 23.926], [7.474, 6.916, 19.826], [9.25, 9.708, 16.34], [2.344, 2.74, 19.709], [0.367, 8.284, 18.216], [2.138, 1.347, 23.87], [9.138, 10.475, 22.403], [7.445, 1.668, 19.746], [2.142, 5.228, 22.403], [5.661, 8.006, 20.166], [9.136, 1.344, 23.876], [9.207, 2.722, 19.924], [5.745, 5.493, 20.258], [2.182, 7.973, 19.93], [0.565, 5.598, 18.182], [7.576, 6.224, 15.689], [9.944, 8.398, 10.792], [1.978, 6.963, 12.821], [4.328, 10.274, 15.386], [5.414, 2.743, 19.668], [0.693, 3.521, 15.147], [7.02, 10.203, 14.41], [5.018, 2.032, 15.945], [0.512, 1.152, 14.431], [0.419, 0.285, 18.258], [4.031, 8.239, 18.194], [9.226, 4.257, 18.32], [4.369, 3.852, 14.191], [1.333, 0.529, 12.369], [7.687, 1.708, 15.933]]}, "structure_after_r2SCAN": {"cell_angstrom": [10.5, 10.5, 29.0], "elements": "O Si O Si O O Si Si O Si O Si O O O O Si O O O O Si Si O O O Si O O O O O Si O O O O Si O O O O Si O O Si Si Si O O O Si O O Si O O O O O O Si Si O O O O O Si Si Si Si O O O O O Hf O Hf O Hf O O O O Hf O O O Hf O O O Hf Hf O O O O O Hf O O O Hf O O O O O Hf Hf Hf Hf Hf Hf O O Hf O O O O Hf Hf O Hf O O Hf O Hf O O O O Hf Hf Hf O O O O O O Ba Ba Ba Ba O Ba O O O O O Lu O Lu Ba", "tags": "11000111100000111010100001100110101010001001010000001100100111111111110012121112111122121221121111122122122212211212212221221212222211112212121111111111111111111", "positions_angstrom": [[3.504, 10.608, 12.718], [7.368, 9.591, 12.792], [5.775, 4.204, 5.324], [0.482, 7.724, 5.967], [7.397, 4.171, 7.334], [2.768, 3.562, 9.686], [4.519, 9.774, 11.837], [5.767, 7.247, 12.236], [7.769, 2.001, 11.51], [7.151, 4.893, 5.887], [1.87, 5.605, 8.202], [2.647, 4.184, 8.213], [4.549, 8.046, 6.225], [10.038, 4.964, 7.199], [7.033, 2.658, 9.407], [7.182, 5.057, 9.919], [6.5, 6.412, 9.515], [0.224, 9.252, 5.423], [7.65, 7.63, 9.432], [6.677, 8.81, 7.338], [4.567, 8.282, 12.631], [1.114, 0.074, 5.875], [10.056, 5.0, 5.567], [2.691, 8.866, 8.128], [0.391, 0.531, 7.244], [1.116, 4.732, 11.426], [2.432, 3.802, 11.24], [0.072, 7.45, 7.543], [1.223, 1.496, 5.094], [10.124, 5.908, 9.682], [3.893, 3.138, 16.379], [8.544, 4.627, 5.063], [2.656, 9.047, 9.768], [0.797, 4.043, 5.087], [2.181, 2.535, 12.137], [3.434, 2.932, 5.378], [7.126, 10.287, 9.693], [5.918, 7.465, 6.856], [4.088, 4.281, 7.477], [10.306, 6.548, 5.085], [5.577, 5.963, 13.189], [8.363, 1.619, 7.429], [0.286, 5.98, 8.223], [8.99, 4.049, 11.223], [2.669, 10.062, 5.929], [7.441, 3.558, 10.783], [9.507, 0.617, 8.051], [7.537, 9.067, 8.684], [5.611, 6.534, 8.148], [2.092, 7.518, 5.915], [8.942, 9.605, 8.156], [4.738, 3.371, 6.281], [8.582, 10.156, 11.825], [9.5, 0.99, 9.676], [7.131, 2.637, 7.818], [1.788, 3.089, 7.341], [9.918, 6.386, 12.297], [5.706, 2.26, 7.051], [6.842, 6.506, 5.919], [6.188, 3.806, 11.85], [4.163, 9.541, 10.286], [8.143, 0.748, 10.612], [5.024, 4.496, 12.664], [5.503, 6.868, 10.708], [3.653, 4.755, 11.815], [2.188, 7.697, 10.504], [7.201, 7.959, 12.488], [1.604, 10.185, 10.275], [5.188, 3.249, 15.386], [10.07, 5.231, 11.215], [1.808, 2.898, 5.703], [3.081, 8.616, 6.563], [1.007, 9.106, 13.266], [2.973, 8.744, 23.372], [6.33, 4.29, 15.885], [6.473, 8.742, 23.368], [6.468, -0.038, 19.738], [1.206, 6.581, 19.242], [9.893, 4.186, 15.57], [4.724, 2.344, 22.934], [2.944, 5.183, 19.748], [4.687, 1.187, 19.291], [8.127, 0.028, 17.691], [4.738, 5.065, 17.914], [4.726, 3.814, 21.544], [8.226, 3.813, 21.553], [6.651, 4.122, 17.923], [2.982, 6.301, 23.317], [2.9, -0.111, 19.581], [1.223, 3.817, 21.556], [8.223, 2.34, 22.939], [2.782, 9.085, 15.817], [9.93, 7.753, 19.47], [9.973, 6.3, 23.324], [4.738, 6.564, 19.261], [1.183, 1.332, 19.077], [6.022, 10.291, 12.148], [8.097, 7.99, 17.676], [9.997, 5.252, 19.662], [2.977, 3.493, 23.364], [8.227, 1.088, 21.353], [6.483, 9.127, 18.209], [4.732, 6.342, 21.358], [1.216, 1.091, 21.358], [8.19, 2.757, 17.618], [6.476, 4.931, 21.841], [1.221, 9.062, 21.559], [8.226, 6.34, 21.362], [8.209, 5.392, 17.658], [4.722, 9.062, 21.552], [9.971, 3.491, 23.372], [1.011, 9.755, 15.2], [2.935, 4.002, 18.042], [4.725, 7.593, 22.945], [2.958, 9.068, 17.916], [1.223, 7.596, 22.952], [9.973, 4.932, 21.848], [4.79, -0.016, 17.673], [6.475, 1.048, 23.304], [8.224, 7.592, 22.948], [4.722, 1.087, 21.353], [9.968, -0.051, 19.605], [8.226, 9.06, 21.554], [6.475, 6.298, 23.318], [9.898, 9.141, 17.953], [1.222, 2.344, 22.942], [1.333, 2.723, 17.521], [6.474, 10.176, 21.835], [1.226, 6.343, 21.367], [9.971, 8.743, 23.376], [2.972, 10.179, 21.841], [6.471, 3.49, 23.365], [8.265, 6.603, 19.289], [9.904, 8.966, 15.875], [3.1, 2.429, 19.296], [1.187, 8.024, 17.782], [2.972, 1.052, 23.309], [9.972, 10.18, 21.842], [8.244, 1.395, 19.172], [2.976, 4.933, 21.842], [6.466, 7.736, 19.631], [9.97, 1.049, 23.315], [10.003, 2.42, 19.357], [6.574, 5.199, 19.698], [3.026, 7.668, 19.412], [1.438, 5.316, 17.644], [8.52, 6.262, 15.188], [10.151, 8.412, 10.675], [2.161, 6.945, 12.9], [4.953, 10.131, 15.042], [6.2, 2.462, 19.063], [1.594, 3.337, 14.833], [7.496, 9.833, 14.331], [5.904, 1.858, 15.103], [0.824, 1.046, 14.374], [1.094, 0.022, 17.466], [4.84, 7.974, 17.646], [10.036, 4.003, 17.766], [4.465, 3.788, 13.986], [1.521, 0.53, 12.282], [8.467, 1.641, 15.286]]}, "run_times": ["melt and quench of 2 cells with the learned potential PET-MAD, 64 runs (161 atoms): 1,954 to 5,116 s each on 4 vCPUs (AMD EPYC, Intel Xeon).", "r²SCAN relaxation, 128 runs (161 atoms): 110 to 1,022 s each on 16 vCPUs (AMD EPYC, Intel Xeon).", "HSE06 single point, 4 runs (161 atoms): 421 to 685 s each on 16 vCPUs (AMD EPYC, Intel Xeon)."]}